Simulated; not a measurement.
{"formula": "Sc2Co2Si", "space_group": "Immm", "property": "orbital make-up of the electronic states", "method": {"name": "r²SCAN, with Löwdin's projections of the states", "program": "our DFT code", "known_error": "In our tests on 61 crystals, our DFT code and VASP agreed within 0.05 eV on a centre and 1 point on a share nine times in ten, but another choice of orbitals often changes a share by 10 to 60% of itself, and typically moves a centre by 0.1 eV, or by 0.3 for an early metal's d and 0.7 for a metal's p."}, "notes": ["Our DFT code projects the states on free atoms' orbitals, made orthogonal by Löwdin's method, and our own script averages over energy, so counts and shares are approximate.", "A shell's centre is the mean energy of the middle 80% of its filled states, over all its element's atoms, and its marks are the means around their 10% and 90% points. Its count includes its share of the bonds, so a formally empty shell has one too.", "Energies are from the Fermi level, and states are counted down to −12 eV, or −17 for Sc 3d and Si 3p. A shell may have gaps between its marks, so its centre is a mean and needn't be a level. Weight in a distant band can pull a mark far out, and the centre too.", "Densities of states are of both spins, and are converged to about 5%, except beside narrow peaks and in dips. Those at the Fermi level are averaged over about 0.1 eV, so beside a steep edge they take in its tail.", "The rest of the states lies in shells that aren't named, such as most elements' outer s, or in no orbital, as between the atoms. Most metals' empty p shells aren't projected on, so their neighbours' counts and shares take in part of that weight.", "The d shell of Sc is wide enough to take in part of the neighbours' states, so its weight in the filled states and at the Fermi level can be too high.", "The remaining notes are on the crystal's structure and ground state.", "r²SCAN puts the magnetic metals Cr, Fe and Co too low in energy beside many of their compounds, so one that has been made can seem unstable, most of all where that element is among its competing phases.", "r²SCAN can give a metal moments that are too large, or that the real one lacks, and can choose the wrong order."], "values": {"filled_shells": {"Sc 3d": {"electrons_per_atom": 1.9, "centre_eV": -1.97, "lower_mark_eV": -4.8, "upper_mark_eV": -0.3}, "Co 3d": {"electrons_per_atom": 7.9, "centre_eV": -2.04, "lower_mark_eV": -3.5, "upper_mark_eV": -0.8}, "Si 3p": {"electrons_per_atom": 3.3, "centre_eV": -3.41, "lower_mark_eV": -5.3, "upper_mark_eV": -0.7}}, "states_at_the_fermi_level_per_eV_per_atom": 0.5, "mean_states_per_eV_per_atom_in_ranges_from_the_fermi_level": {"−1.5 to 0 eV": 1.01, "−0.3 to 0 eV": 0.78, "0 to 0.3 eV": 0.39, "0 to 1.5 eV": 0.8}, "shares_at_the_fermi_level_percent": {"Sc 3d": 39, "Co 3d": 37, "Si 3p": 10, "the rest": 14}, "states_at_the_fermi_level_per_eV_per_atom_of_its_element": {"Sc 3d": 0.5, "Co 3d": 0.47, "Si 3p": 0.25}}, "structure": {"cell": {"a": 3.874, "b": 4.984, "c": 7.913}, "sites": [["Sc", "4i", 0, 0, 0.2967], ["Co", "4g", 0, 0.2741, 0], ["Si", "2b", 0, 0.5, 0.5]], "relaxed_in": "r²SCAN", "starting_structure": "a calculated one from the Alexandria database"}, "ground_state": {"method": "r²SCAN", "program": "our DFT code", "energy_above_hull_meV_per_atom": 84, "magnetic_order": "ferromagnetic"}, "notes_on_the_results": {"notes": ["Within 1.5 eV of the Fermi level the density of states, per eV and atom and averaged over about 0.1 eV, is highest (1.44) at −1.35 eV. Within 1.5 eV of the Fermi level it is lowest (0.39) at +0.15 eV."]}, "run_times": {"this_property": ["Our DFT code, r²SCAN single point with density of states (5 atoms, 10×10×10 k-mesh, 19×19×19 k-mesh for the density of states, spin-polarised): 38 s on 16 vCPUs (AMD EPYC)."]}}